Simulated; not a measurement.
{"formula": "La2CuGaSe5", "space_group": "Cmc2_1", "property": "point defect", "of": {"defect": "Gd on La's site", "site": ["La", "4a", 0, 0.1174, 0]}, "method": {"name": "HSE06 supercell at one k-point, with the atoms held where r²SCAN+rVV10 left them after a search in PBEsol, and corrected for its size, with the 4f electrons of Gd held in the core, as many as Gd³⁺ has", "program": "VASP 6.6.1, with our DFT code for the band gap and the permittivities, and pydefect 0.10.1 for the correction", "known_error": "This sort of defect wasn't checked systematically, but donors' levels deeper than 0.1 eV were 0.3 eV from measured ones on average, and anion vacancies' 0.5 eV; any level at which the 4f shell of Gd gains or loses an electron is missing, and so is any charge that needs one."}, "notes": ["Charges from +2 to −2 were calculated, in a supercell of 54 atoms whose images lie 10.9 Å apart. There, at one mean-value k-point, away from Γ, VASP relaxed 17 defect structures with PBEsol, and then, with r²SCAN+rVV10, the best at each charge that the defect held. A relaxation stops, often at its first step in the second functional, once it is predicted to gain under 4 meV more in the first or 8 meV in the second, and that gain is counted. One that runs out of steps may have up to 50 meV left. The size correction (after Kumagai and Oba) uses a static permittivity of 16.7 to 18.6 by axis. Of two sites it is on the one that is lowest at a charge of 0, by 0.09 eV in PBEsol. Its other charges were started only there, and on another site its levels may differ.", "VASP then ran HSE06 on one of the defect's structures and on the perfect cell, with the atoms held. Those are the states that were stable in r²SCAN or might become so, and the hybrid hasn't tested any other charge. The valence-band top is the perfect cell's highest level, moved by r²SCAN's step from its k-point to the true top, and the gap of 1.4 eV is HSE06's by our DFT code.", "An electron that might trap itself beside it wasn't sought. Only the nearest neighbours are listed, so longer bonds may be left out.", "The remaining notes are on the crystal's structure and ground state.", "r²SCAN+rVV10 puts Cu's and Ag's filled d levels too high, so such a compound's gap is typically 0.6 to 1.1 eV too narrow, and can close."], "caution": "Some of these results are doubtful; see the notes after them.", "structure": {"cell": {"a": 4.085, "b": 17.989, "c": 11.919}, "sites": [["La", "4a", 0, 0.1174, 0], ["La", "4a", 0, 0.1323, 0.3838], ["Cu", "4a", 0, 0.2457, 0.6018], ["Ga", "4a", 0, 0.4259, 0.2312], ["Se", "4a", 0, 0.0434, 0.6251], ["Se", "4a", 0, 0.2933, 0.0264], ["Se", "4a", 0, 0.3136, 0.3373], ["Se", "4a", 0, 0.3614, 0.6894], ["Se", "4a", 0, 0.4992, 0.903]], "relaxed_in": "r²SCAN+rVV10", "starting_structure": "a calculated one from the Alexandria database"}, "values": {"host_band_gap_eV": 1.4, "stable_charges": [0], "transition_levels": []}, "ground_state": {"method": "r²SCAN+rVV10", "program": "our DFT code", "energy_above_hull_meV_per_atom": 43, "magnetic_order": "none"}, "notes_on_the_results": {"notes": ["The defect is neutral at every Fermi level, with no level found in the gap. No positive state was found to be stable in the gap. No negative state was found to be stable in the gap.", "Counting from the valence-band top, the study from r²SCAN+rVV10's energies, in the same gap, has no level in the gap.", "At a charge of 0, it has 8 Se at 2.98 to 3.20 Å and 2 Cu at 3.40 Å, where La had 8 Se at 3.07 to 3.25 Å and 2 Cu at 3.42 Å.", "The 4f electrons of Gd are held in the core, so any band edge, level or trapping that they would bring is left out. Much of the conduction-band bottom lies on La, whose 4f levels r²SCAN+rVV10 misplaces, so the defect's levels are less sure than usual."]}, "run_times": {"this_property": ["Our DFT code, r²SCAN single point, 2 runs (18 atoms): 20 s (24 k-points) and 55 s (120 k-points) on 4 vCPUs (AMD EPYC).", "Our DFT code, r²SCAN single point with band energies (18 atoms, 81 k-points, bands at 86 k-points): 35 s on 16 vCPUs (AMD EPYC).", "Our DFT code, r²SCAN single point with band energies, 2 runs (18 atoms, 81 k-points, bands at 4 k-points): 42 to 49 s each on 4 vCPUs (AMD EPYC).", "Our DFT code, HSE06 single point (18 atoms, 60 k-points): 5.3 min on 32 vCPUs (AMD EPYC).", "Our DFT code, r²SCAN DFPT Γ-point phonons, permittivity and Born charges with their ground state (18 atoms, 81 k-points, 192-point k-mesh for the density and further k-points of its own for the field's response): 5.6 min on 16 vCPUs (AMD EPYC).", "pydefect, finite-size charge corrections, 14 runs: 2 to 3 s each on 4 vCPUs (AMD EPYC), summing to 32 s.", "Its runs, timed or not, include those on the perfect crystal, and the semilocal search for the defect's structures."]}}